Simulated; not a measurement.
{"formula": "Mg2Pd8Ag", "space_group": "C2/m", "property": "electric field gradients and quadrupole couplings", "method": {"name": "r²SCAN", "program": "our DFT code", "known_error": "In our tests on 74 crystals, 83 quadrupole couplings of various elements lay typically 10% from the measured ones, and within 25% four times in five, though small ones can be far off."}, "notes": ["The gradients are for atoms at rest. Vzz is the tensor's principal value of largest size. A coupling is the size of eQVzz/h, for the isotope's tabulated quadrupole moment Q (Stone, IAEA, INDC(NDS)-0833, 2021). A site's number counts its element's sites in the structure's order."], "caution": "Some of these results are doubtful; see the notes after them.", "structure": {"cell": {"a": 14.039, "b": 3.987, "c": 6.302, "beta": 106.99}, "sites": [["Mg", "4i", 0.2757, 0, 0.3483], ["Pd", "4i", 0.0952, 0, 0.4585], ["Pd", "4i", 0.1807, 0, 0.9096], ["Pd", "4i", 0.3581, 0, 0.8065], ["Pd", "4i", 0.4551, 0, 0.2754], ["Ag", "2a", 0, 0, 0]], "relaxed_in": "r²SCAN", "starting_structure": "a calculated one from the Alexandria database"}, "values": {"sites": {"Mg": {"Vzz_1e21_V_per_m2": -0.32, "asymmetry": 0.9, "Vzz_axis": "at 47° to its shortest bond (to Pd)", "isotope": "25Mg", "quadrupole_coupling_size_MHz": 1.52, "highest_NQR_line_MHz": 0.409}, "Pd1": {"Vzz_1e21_V_per_m2": 3.09, "asymmetry": 0.4, "isotope": "105Pd", "quadrupole_coupling_size_MHz": 49.4, "highest_NQR_line_MHz": 14.4}, "Pd2": {"Vzz_1e21_V_per_m2": -0.71, "asymmetry": 0.18, "isotope": "105Pd", "quadrupole_coupling_size_MHz": 11.3, "highest_NQR_line_MHz": 3.36}, "Pd3": {"Vzz_1e21_V_per_m2": -2.8, "asymmetry": 0.94, "isotope": "105Pd", "quadrupole_coupling_size_MHz": 44.7, "highest_NQR_line_MHz": 11.9}, "Pd4": {"Vzz_1e21_V_per_m2": 1.03, "asymmetry": 0.07, "isotope": "105Pd", "quadrupole_coupling_size_MHz": 16.4, "highest_NQR_line_MHz": 4.91}, "Ag": {"Vzz_1e21_V_per_m2": -0.59, "asymmetry": 0.49}}}, "ground_state": {"method": "r²SCAN", "program": "our DFT code", "energy_above_hull_meV_per_atom": 27, "magnetic_order": "none"}, "notes_on_the_results": {"notes": ["The gradient at Pd1, Pd2, Pd3 and Pd4 is what is left of large parts that cancel. In our repeats of gradients over 0.3 × 10²¹ V/m² that passed our other checks, our DFT code's and VASP's sizes differed by over a quarter at 3 of 36 sites of Pd and 12 of 55 of Pt.", "At Pd1, Pd2, Pd3, Pd4 and Ag, a coarser mesh of k-points may change the gradient by up to a quarter, or by 0.04 × 10²¹ V/m² where it is small.", "Where the asymmetry is near 1, Vzz's sign and axis say little."]}, "run_times": {"this_property": ["Our DFT code, r²SCAN single point with electric field gradients, 2 runs (11 atoms): 17 s (600 k-points) and 34 s (1,250 k-points) on 16 vCPUs (AMD EPYC)."]}}